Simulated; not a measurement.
{"formula": "CoFeBr6", "space_group": "C2/m", "property": "orbital make-up of the electronic states", "method": {"name": "r²SCAN+U+rVV10 (U = 2.3 eV on Co and 2.5 eV on Fe), with Löwdin's projections of the states", "program": "our DFT code", "known_error": "In our tests on eleven compounds of Cr to Ni, VASP's U, which acts on other orbitals than our DFT code's, gave the d states 1 to 9 points more of the valence edge, in one made the lowest empty state another band's, and moved the d states' centre up by up to 0.4 eV and the anion's p down by up to 0.6 in the five where those were compared, while another choice of orbitals often changes a share by 10 to 60% of itself."}, "notes": ["Our DFT code projects the states on free atoms' orbitals, made orthogonal by Löwdin's method, and our own script averages over energy, so counts and shares are approximate.", "A shell's centre is the mean energy of the middle 80% of its filled states, over all its element's atoms, and its marks are the means around their 10% and 90% points. Its count includes its share of the bonds, so a formally empty shell has one too.", "Energies are from the valence-band top, and states are counted down to −12 eV, or −17 for Br 4p. A shell may have gaps between its marks, so its centre is a mean and needn't be a level. Weight in a distant band can pull a mark far out, and the centre too.", "The U lowers the filled states of the shell that it acts on and raises the empty ones, so these figures depend on its size.", "The shares of the highest filled and the lowest empty state are means over any states that are degenerate with them. Those within 0.3 eV can differ, since a flatter band nearby can outweigh that state.", "The rest of the states lies in shells that aren't named, such as most elements' outer s, or in no orbital, as between the atoms. Most metals' empty p shells aren't projected on, so their neighbours' counts and shares take in part of that weight.", "These states are calculated without spin–orbit coupling, which would split Br 4p.", "The remaining notes are on the crystal's structure and ground state.", "In our tests on five chlorides and bromides, the gap in r²SCAN with a U was up to 1.5 eV too narrow.", "r²SCAN+U+rVV10 can choose the wrong magnetic order, or give one to a crystal that really has none."], "caution": "The crystal's structure or ground state is in some doubt; see the notes after the results.", "structure": {"cell": {"a": 6.475, "b": 11.154, "c": 6.185, "beta": 89.5}, "sites": [["Co", "2a", 0, 0, 0], ["Fe", "2c", 0, 0, 0.5], ["Br", "4i", 0.3106, 0, 0.2444], ["Br", "8j", 0.156, 0.1566, 0.75]], "relaxed_in": "r²SCAN+U+rVV10 (U = 2.3 eV on Co and 2.5 eV on Fe)", "starting_structure": "a calculated one from the Alexandria database"}, "values": {"filled_shells": {"Co 3d": {"electrons_per_atom": 7.1, "centre_eV": -4.75, "lower_mark_eV": -6.1, "upper_mark_eV": -1.9}, "Fe 3d": {"electrons_per_atom": 5.9, "centre_eV": -6.04, "lower_mark_eV": -6.8, "upper_mark_eV": -2.2}, "Br 4p": {"electrons_per_atom": 5.4, "centre_eV": -1.92, "lower_mark_eV": -4.0, "upper_mark_eV": -0.5}}, "shares_within_0.3_eV_of_the_valence_band_top_percent": {"Br 4p": 98, "Co 3d": 1, "Fe 3d": 1}, "shares_within_0.3_eV_of_the_conduction_band_bottom_percent": {"Co 3d": 56, "Br 4p": 43, "the rest": 1}, "shares_of_the_highest_filled_state_percent": {"Br 4p": 100}, "shares_of_the_lowest_empty_state_percent": {"Co 3d": 66, "Br 4p": 32, "the rest": 2}}, "ground_state": {"method": "r²SCAN+U+rVV10", "program": "our DFT code", "energy_above_hull_meV_per_atom": 133, "magnetic_order": "antiferromagnetic"}, "notes_on_the_results": {"notes": ["The remaining notes are on the crystal's structure and ground state.", "The crystal's structure is within 0.1 Å of space group P-31m.", "The electrons with a U may settle in several states, and this is the lowest that a search found in this cell."]}, "run_times": {"this_property": ["Our DFT code, r²SCAN+U+rVV10 single point with density of states (16 atoms, 75 k-points, 405-point k-mesh for the density of states, spin-polarised): 83 s on 16 vCPUs (Intel Xeon)."]}}